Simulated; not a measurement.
{"material": "amorphous Y₀.₆Zr₀.₄O₁.₇ on Si", "family": "amorphous insulators on silicon, germanium and other cubic channels", "design": {"channel": "Si", "host": "Y", "guest": "Zr", "share": 0.4, "nitrogen": 0}, "what": "one periodic stack of partly crystallised Y₀.₆Zr₀.₄O₁.₇ and Si(001), with two interfaces", "formula": "Y24Zr16O84Si88", "method": "A stack is periodic, with two abrupt interfaces on Si(001), and has no native oxide, interlayer, hydrogen or fixed charge. The insulator has just enough extra anions to take the electrons of the faces' cut bonds. The insulator was melted and quenched between the faces by the learned potential PET-MAD, with every mass set to 25 u, under restraints that keep the channel whole, its back bonds free of anions, the anions apart and the film unpolarised. Then r²SCAN relaxed it for up to about eight steps at one k-point, with the channel's inner planes held, and lined up the two sides by the potentials at their atoms. The insulator's edges are medians over 6 cells of the glass alone, which PET-MAD quenched and r²SCAN relaxed. They are from PBE0 with 1/ε∞ of exact exchange, in one snapshot of PET-MAD's zero-point and 300 K vibrations. The channel's edges are HSE06's at r²SCAN's lattice, with the valence edge raised as spin–orbit coupling raises r²SCAN's. The code is our DFT code, but for the channel's lattice and spin–orbit shift and the glass's ε∞, which are VASP's.", "check_against_measurements": {"summary": "This method failed its check, against internal photoemission from one group on 12 channels and photoemission from seven groups on silicon. Between channels, a change in the insulator's conduction edge over the channel's valence edge was 0.68 eV off (root mean square), where 0.5 was allowed and predicting no change gives 0.70. A change of insulator was 0.69 eV off for electrons, against 0.64, and 0.87 for holes, against 0.92. Without silica, both were about twice as far off as predicting no change. Against internal photoemission, the conduction edges of insulators other than silica lay 0.5 eV too low on silicon, on average, and 0.5 eV too high on germanium. Barriers for holes were 0.7 eV too high on average, and Al₂O₃'s and HfO₂'s on silicon 0.9 to 2.3 eV too high. Nine of the alloy channels weren't compared, SiGe among them. The channel's gap, which the barrier for electrons subtracts, is unchecked, as are the density, the permittivity and the bonds.", "properties": {}}, "caveats": ["The potential feels no long-range field, and it sets where the ions near the interface end up, and so the interface's dipole. Melting eight pairs again in r²SCAN moved their mean barriers by up to 0.7 eV, and the standard errors leave that out.", "A stack has a gap if r²SCAN gives it over 0.3 eV at its one k-point. The others are averaged in, and the mean is unsound if they are the majority.", "By our own rule, a cell is partly crystallised if its cations' strongest Bragg peak is over half a perfect crystal's. Glassy ones have 0.15 to 0.4 of it, and some lie between.", "The hybrid's gaps of these glasses can miss those of real films by about 2 eV either way. Silica's is 9.9 eV against a measured 8.9 (Afanas'ev and Stesmans, 2000)."], "against_photoemission": "This very pair wasn't compared. In the check's Y₂O₃ on Si, the insulator's conduction edge over the channel's valence edge is 0.13 eV below the median of 2 series of measurements (whose values span 0.4 eV), and the barrier for holes is 0.14 eV below the median of 2 series of measurements (whose values span 0.8 eV). This design may miss by another amount.", "this_stack": {"electron_barrier_ev": 1.868, "hole_barrier_ev": 2.842, "r2scan_gap_at_one_k_point_ev": 1.31}, "mean_of_all_stacks": {"electron_barrier_ev": 1.809, "hole_barrier_ev": 2.905, "percent_with_a_gap": 90.0}, "partly_crystallised": true, "strongest_bragg_peak_of_the_cations": 0.921, "mean_atom_of_the_channel_faces": {"bonds_to_insulator_anions": 2.0, "bonds_to_insulator_cations": 0.0, "bonds_along_the_face": 0.0, "share_with_under_four_bonds": 0.0}, "largest_force_left_ev_angstrom": 0.121, "quench_ps": 14.1, "structure_from_learned_potential": {"lattice_angstrom": [[10.88, 0.0, 0.0], [0.0, 10.88, 0.0], [0.0, 0.0, 29.582]], "sites_fractional": [["Si", 0.9796, 0.984, 0.459], ["Si", 0.2686, 0.2677, 0.4578], ["Si", 0.9838, 0.479, 0.4616], ["Si", 0.2682, 0.7725, 0.4587], ["Si", 0.4792, 0.9869, 0.459], ["Si", 0.768, 0.2696, 0.459], ["Si", 0.4766, 0.4733, 0.4636], ["Si", 0.7674, 0.7721, 0.4594], ["Si", 0.1269, 0.3781, 0.4139], ["Si", 0.3765, 0.1282, 0.4123], ["Si", 0.1249, 0.8781, 0.4138], ["Si", 0.3758, 0.6224, 0.4166], ["Si", 0.6219, 0.3757, 0.4152], ["Si", 0.8744, 0.1267, 0.4136], ["Si", 0.6233, 0.877, 0.4144], ["Si", 0.8753, 0.6241, 0.4161], ["Si", 0.0021, 0.2505, 0.3682], ["Si", 0.2494, 0.0024, 0.3675], ["Si", 0.0003, 0.7486, 0.3687], ["Si", 0.2503, 0.5032, 0.3682], ["Si", 0.5029, 0.2506, 0.3674], ["Si", 0.7485, 0.0014, 0.368], ["Si", 0.5003, 0.7475, 0.369], ["Si", 0.7485, 0.5016, 0.3691], ["Si", 0.125, 0.125, 0.3218], ["Si", 0.375, 0.375, 0.3218], ["Si", 0.125, 0.625, 0.3218], ["Si", 0.375, 0.875, 0.3218], ["Si", 0.625, 0.125, 0.3218], ["Si", 0.875, 0.375, 0.3218], ["Si", 0.625, 0.625, 0.3218], ["Si", 0.875, 0.875, 0.3218], ["Si", 0.0, 0.0, 0.2758], ["Si", 0.25, 0.25, 0.2758], ["Si", 0.0, 0.5, 0.2758], ["Si", 0.25, 0.75, 0.2758], ["Si", 0.5, 0.0, 0.2758], ["Si", 0.75, 0.25, 0.2758], ["Si", 0.5, 0.5, 0.2758], ["Si", 0.75, 0.75, 0.2758], ["Si", 0.125, 0.375, 0.2299], ["Si", 0.375, 0.125, 0.2299], ["Si", 0.125, 0.875, 0.2299], ["Si", 0.375, 0.625, 0.2299], ["Si", 0.625, 0.375, 0.2299], ["Si", 0.875, 0.125, 0.2299], ["Si", 0.625, 0.875, 0.2299], ["Si", 0.875, 0.625, 0.2299], ["Si", 0.0, 0.25, 0.1839], ["Si", 0.25, 0.0, 0.1839], ["Si", 0.0, 0.75, 0.1839], ["Si", 0.25, 0.5, 0.1839], ["Si", 0.5, 0.25, 0.1839], ["Si", 0.75, 0.0, 0.1839], ["Si", 0.5, 0.75, 0.1839], ["Si", 0.75, 0.5, 0.1839], ["Si", 0.125, 0.125, 0.1379], ["Si", 0.375, 0.375, 0.1379], ["Si", 0.125, 0.625, 0.1379], ["Si", 0.375, 0.875, 0.1379], ["Si", 0.625, 0.125, 0.1379], ["Si", 0.875, 0.375, 0.1379], ["Si", 0.625, 0.625, 0.1379], ["Si", 0.875, 0.875, 0.1379], ["Si", 0.0, 0.9984, 0.0904], ["Si", 0.2545, 0.2467, 0.0897], ["Si", 0.0006, 0.5006, 0.0922], ["Si", 0.2479, 0.7512, 0.0921], ["Si", 0.4991, 0.0023, 0.0915], ["Si", 0.7505, 0.2501, 0.0912], ["Si", 0.5003, 0.5004, 0.0907], ["Si", 0.7475, 0.7538, 0.0888], ["Si", 0.1278, 0.3761, 0.0463], ["Si", 0.3809, 0.1224, 0.041], ["Si", 0.1254, 0.8737, 0.0437], ["Si", 0.3736, 0.6283, 0.0464], ["Si", 0.6264, 0.3764, 0.044], ["Si", 0.8758, 0.1234, 0.0445], ["Si", 0.6182, 0.8825, 0.0425], ["Si", 0.8807, 0.6275, 0.0444], ["Si", 0.9879, 0.2672, 0.001], ["Si", 0.2663, 0.9782, 0.9967], ["Si", 0.0275, 0.7251, 0.9962], ["Si", 0.2373, 0.5157, 0.0004], ["Si", 0.527, 0.2338, 0.9954], ["Si", 0.7322, 0.0232, 0.9966], ["Si", 0.47, 0.7726, 0.9988], ["Si", 0.777, 0.4812, 0.0006], ["O", 0.8753, 0.8759, 0.4708], ["O", 0.4765, 0.7554, 0.5844], ["O", 0.2649, 0.0329, 0.5907], ["Y", 0.3795, 0.6317, 0.8205], ["O", 0.2784, 0.722, 0.6869], ["O", 0.2384, 0.2594, 0.7794], ["Zr", 0.3761, 0.6606, 0.6328], ["Y", 0.8722, 0.1339, 0.6425], ["O", 0.644, 0.1422, 0.9802], ["Y", 0.6256, 0.6372, 0.5622], ["Zr", 0.1031, 0.8863, 0.6451], ["O", 0.7824, 0.9698, 0.9498], ["Y", 0.372, 0.8698, 0.7262], ["Y", 0.1242, 0.6329, 0.5624], ["O", 0.515, 0.7678, 0.86], ["O", 0.9915, 0.7511, 0.6822], ["O", 0.2625, 0.7729, 0.869], ["Y", 0.8806, 0.385, 0.9055], ["Zr", 0.4028, 0.9031, 0.8842], ["Zr", 0.3633, 0.1502, 0.814], ["O", 0.7445, 0.267, 0.6011], ["O", 0.7419, 0.2438, 0.7882], ["O", 0.9965, 0.0125, 0.6874], ["Y", 0.1479, 0.6174, 0.7291], ["O", 0.7716, 0.2397, 0.8772], ["Y", 0.8737, 0.8962, 0.7308], ["O", 0.5241, 0.7576, 0.6745], ["O", 0.9777, 0.7452, 0.5876], ["O", 0.7275, 0.7429, 0.5107], ["O", 0.5116, 0.7686, 0.7713], ["O", 0.3706, 0.3684, 0.4802], ["Zr", 0.6271, 0.3864, 0.8191], ["O", 0.0193, 0.9654, 0.7777], ["Y", 0.3897, 0.3925, 0.5698], ["O", 0.7741, 0.5216, 0.5883], ["O", 0.2702, 0.5056, 0.7721], ["O", 0.2063, 0.038, 0.9518], ["O", 0.2272, 0.7633, 0.7766], ["O", 0.9892, 0.7638, 0.945], ["O", 0.261, 0.2537, 0.8708], ["O", 0.2376, 0.9818, 0.6776], ["O", 0.2353, 0.7808, 0.6029], ["O", 0.498, 0.9975, 0.6021], ["O", 0.0229, 0.5112, 0.5129], ["O", 0.7574, 0.7482, 0.8593], ["Zr", 0.3797, 0.3838, 0.8996], ["Zr", 0.6166, 0.8984, 0.6413], ["Y", 0.8697, 0.6081, 0.8156], ["O", 0.8818, 0.3727, 0.9864], ["O", 0.7509, 0.4744, 0.7692], ["O", 0.0335, 0.2335, 0.9501], ["Zr", 0.36, 0.3754, 0.7319], ["O", 0.7529, 0.2615, 0.6949], ["Y", 0.6172, 0.1385, 0.5643], ["O", 0.8763, 0.3729, 0.4731], ["O", 0.5018, 0.4508, 0.6978], ["O", 0.741, 0.9881, 0.6797], ["O", 0.4884, 0.9982, 0.9274], ["O", 0.24, 0.2765, 0.5999], ["O", 0.7468, 0.0097, 0.5898], ["O", 0.7619, 0.5505, 0.6796], ["Y", 0.364, 0.8936, 0.5552], ["Y", 0.6185, 0.6114, 0.733], ["O", 0.0148, 0.5099, 0.619], ["O", 0.1329, 0.6171, 0.9798], ["Zr", 0.1465, 0.8881, 0.8185], ["O", 0.0079, 0.286, 0.6878], ["O", 0.4996, 0.5018, 0.8739], ["O", 0.2543, 0.5072, 0.8644], ["O", 0.9999, 0.4931, 0.7666], ["Y", 0.6316, 0.1274, 0.7321], ["O", 0.9939, 0.2577, 0.5942], ["Zr", 0.365, 0.1153, 0.6418], ["O", 0.4882, 0.2489, 0.6094], ["Zr", 0.1307, 0.1366, 0.8999], ["O", 0.0182, 0.764, 0.845], ["O", 0.7566, 0.0014, 0.8543], ["O", 0.5132, 0.0335, 0.509], ["Zr", 0.8718, 0.3464, 0.7415], ["O", 0.9737, 0.2217, 0.7751], ["O", 0.7669, 0.7407, 0.768], ["Y", 0.8823, 0.8779, 0.8949], ["O", 0.2814, 0.0145, 0.7721], ["O", 0.0094, 0.2582, 0.8619], ["O", 0.4843, 0.2822, 0.946], ["O", 0.2856, 0.2325, 0.6887], ["O", 0.7171, 0.9812, 0.7689], ["Zr", 0.8746, 0.6366, 0.6355], ["O", 0.3513, 0.8582, 0.9808], ["Y", 0.6458, 0.3999, 0.6456], ["Zr", 0.1247, 0.3672, 0.6432], ["O", 0.3738, 0.8792, 0.4726], ["O", 0.5305, 0.7111, 0.9556], ["O", 0.2225, 0.7364, 0.5085], ["O", 0.5144, 0.4997, 0.7859], ["O", 0.5009, 0.2609, 0.8533], ["O", 0.2244, 0.4684, 0.6865], ["O", 0.2945, 0.4568, 0.9552], ["O", 0.2551, 0.0183, 0.8587], ["Y", 0.131, 0.1197, 0.7318], ["O", 0.0076, 0.0219, 0.5105], ["O", 0.525, 0.5124, 0.5131], ["O", 0.7266, 0.2331, 0.5094], ["O", 0.7494, 0.5228, 0.9491], ["O", 0.5096, 0.5198, 0.6082], ["O", 0.9973, 0.5136, 0.8684], ["Y", 0.632, 0.6307, 0.9016], ["O", 0.488, 0.0257, 0.6887], ["O", 0.7449, 0.4868, 0.8576], ["O", 0.271, 0.5329, 0.5948], ["O", 0.4747, 0.2337, 0.7627], ["O", 0.0073, 0.991, 0.6009], ["O", 0.4988, 0.0048, 0.8338], ["Y", 0.8673, 0.3693, 0.5571], ["Zr", 0.8754, 0.1451, 0.831], ["Y", 0.1279, 0.3927, 0.82], ["O", 0.2065, 0.2027, 0.4998], ["Y", 0.1256, 0.6475, 0.8969], ["O", 0.0091, 0.022, 0.8698], ["Zr", 0.6477, 0.8536, 0.8126], ["Y", 0.8717, 0.8886, 0.5565], ["O", 0.7399, 0.7654, 0.6129], ["Y", 0.1193, 0.1349, 0.56], ["Y", 0.6142, 0.1163, 0.8945]]}, "structure_after_r2scan": {"lattice_angstrom": [[10.88, 0.0, 0.0], [0.0, 10.88, 0.0], [0.0, 0.0, 29.582]], "sites_fractional": [["Si", 0.9781, 0.9843, 0.4591], ["Si", 0.2697, 0.2696, 0.4591], ["Si", 0.9815, 0.4806, 0.462], ["Si", 0.2668, 0.7723, 0.4596], ["Si", 0.4777, 0.9866, 0.4593], ["Si", 0.7664, 0.2701, 0.4594], ["Si", 0.4782, 0.4758, 0.4632], ["Si", 0.7668, 0.7729, 0.4598], ["Si", 0.1258, 0.3783, 0.4152], ["Si", 0.3751, 0.1284, 0.4132], ["Si", 0.1238, 0.8776, 0.4145], ["Si", 0.3745, 0.6234, 0.417], ["Si", 0.6217, 0.376, 0.4152], ["Si", 0.8734, 0.1272, 0.4141], ["Si", 0.6224, 0.8773, 0.415], ["Si", 0.8743, 0.6251, 0.4165], ["Si", 0.002, 0.2509, 0.3684], ["Si", 0.2491, 0.0018, 0.3678], ["Si", 0.0001, 0.7487, 0.3687], ["Si", 0.2496, 0.5024, 0.3685], ["Si", 0.5019, 0.2499, 0.3675], ["Si", 0.7483, 0.001, 0.368], ["Si", 0.4998, 0.7479, 0.369], ["Si", 0.7488, 0.5015, 0.3689], ["Si", 0.125, 0.125, 0.3218], ["Si", 0.375, 0.375, 0.3218], ["Si", 0.125, 0.625, 0.3218], ["Si", 0.375, 0.875, 0.3218], ["Si", 0.625, 0.125, 0.3218], ["Si", 0.875, 0.375, 0.3218], ["Si", 0.625, 0.625, 0.3218], ["Si", 0.875, 0.875, 0.3218], ["Si", 0.0, 0.0, 0.2758], ["Si", 0.25, 0.25, 0.2758], ["Si", 0.0, 0.5, 0.2758], ["Si", 0.25, 0.75, 0.2758], ["Si", 0.5, 0.0, 0.2758], ["Si", 0.75, 0.25, 0.2758], ["Si", 0.5, 0.5, 0.2758], ["Si", 0.75, 0.75, 0.2758], ["Si", 0.125, 0.375, 0.2299], ["Si", 0.375, 0.125, 0.2299], ["Si", 0.125, 0.875, 0.2299], ["Si", 0.375, 0.625, 0.2299], ["Si", 0.625, 0.375, 0.2299], ["Si", 0.875, 0.125, 0.2299], ["Si", 0.625, 0.875, 0.2299], ["Si", 0.875, 0.625, 0.2299], ["Si", 0.0, 0.25, 0.1839], ["Si", 0.25, 0.0, 0.1839], ["Si", 0.0, 0.75, 0.1839], ["Si", 0.25, 0.5, 0.1839], ["Si", 0.5, 0.25, 0.1839], ["Si", 0.75, 0.0, 0.1839], ["Si", 0.5, 0.75, 0.1839], ["Si", 0.75, 0.5, 0.1839], ["Si", 0.125, 0.125, 0.1379], ["Si", 0.375, 0.375, 0.1379], ["Si", 0.125, 0.625, 0.1379], ["Si", 0.375, 0.875, 0.1379], ["Si", 0.625, 0.125, 0.1379], ["Si", 0.875, 0.375, 0.1379], ["Si", 0.625, 0.625, 0.1379], ["Si", 0.875, 0.875, 0.1379], ["Si", 0.0008, 0.9968, 0.0913], ["Si", 0.2554, 0.2455, 0.0903], ["Si", 0.0018, 0.4988, 0.0924], ["Si", 0.2491, 0.7497, 0.0924], ["Si", 0.4995, 0.0011, 0.0917], ["Si", 0.7512, 0.2491, 0.0916], ["Si", 0.5015, 0.4985, 0.0913], ["Si", 0.7487, 0.752, 0.0896], ["Si", 0.1281, 0.3723, 0.0467], ["Si", 0.3796, 0.1211, 0.0414], ["Si", 0.1248, 0.8724, 0.0446], ["Si", 0.3755, 0.6253, 0.0472], ["Si", 0.6262, 0.3738, 0.0442], ["Si", 0.8765, 0.1213, 0.0457], ["Si", 0.6189, 0.8785, 0.0437], ["Si", 0.8806, 0.6253, 0.0449], ["Si", 0.9879, 0.2634, 0.0016], ["Si", 0.2641, 0.9771, 0.9977], ["Si", 0.0299, 0.7211, 0.9979], ["Si", 0.2396, 0.5114, 0.0022], ["Si", 0.529, 0.2278, 0.9965], ["Si", 0.7345, 0.0177, 0.9992], ["Si", 0.47, 0.771, 1.0], ["Si", 0.7781, 0.4774, 0.0019], ["O", 0.8735, 0.8774, 0.4726], ["O", 0.4762, 0.7537, 0.5848], ["O", 0.2514, 0.022, 0.5925], ["Y", 0.3801, 0.6274, 0.822], ["O", 0.2912, 0.7013, 0.6904], ["O", 0.231, 0.2491, 0.7804], ["Zr", 0.3775, 0.6549, 0.6329], ["Y", 0.8674, 0.1346, 0.6428], ["O", 0.6451, 0.1348, 0.9814], ["Y", 0.6236, 0.6353, 0.562], ["Zr", 0.0953, 0.8874, 0.6423], ["O", 0.7919, 0.9589, 0.9545], ["Y", 0.3738, 0.8623, 0.726], ["Y", 0.1227, 0.633, 0.5636], ["O", 0.5197, 0.7654, 0.8597], ["O", 0.9898, 0.75, 0.6821], ["O", 0.266, 0.7673, 0.8715], ["Y", 0.8799, 0.3775, 0.906], ["Zr", 0.4051, 0.8986, 0.8842], ["Zr", 0.3605, 0.1455, 0.8144], ["O", 0.7399, 0.266, 0.6022], ["O", 0.7346, 0.2444, 0.7894], ["O", 0.995, 0.0113, 0.6864], ["Y", 0.1516, 0.6082, 0.731], ["O", 0.7638, 0.2369, 0.8772], ["Y", 0.8771, 0.8923, 0.7303], ["O", 0.5268, 0.7549, 0.6744], ["O", 0.9816, 0.7534, 0.5898], ["O", 0.7274, 0.7428, 0.5116], ["O", 0.5199, 0.778, 0.7711], ["O", 0.3727, 0.3715, 0.4797], ["Zr", 0.6285, 0.3885, 0.8207], ["O", 0.0312, 0.9459, 0.7748], ["Y", 0.3827, 0.3859, 0.5699], ["O", 0.7707, 0.5208, 0.5894], ["O", 0.2742, 0.4943, 0.7736], ["O", 0.2029, 0.0346, 0.9523], ["O", 0.2347, 0.7519, 0.7791], ["O", 0.9922, 0.7582, 0.9463], ["O", 0.2562, 0.2498, 0.8724], ["O", 0.2349, 0.9694, 0.6786], ["O", 0.2362, 0.7738, 0.6058], ["O", 0.4898, 0.9953, 0.6024], ["O", 0.0196, 0.5145, 0.5137], ["O", 0.7609, 0.7448, 0.8608], ["Zr", 0.3798, 0.3789, 0.9004], ["Zr", 0.6131, 0.8988, 0.6414], ["Y", 0.8729, 0.6033, 0.8171], ["O", 0.8822, 0.3692, 0.9879], ["O", 0.7541, 0.4729, 0.7701], ["O", 0.0295, 0.2298, 0.9499], ["Zr", 0.3536, 0.363, 0.731], ["O", 0.746, 0.2577, 0.6963], ["Y", 0.6117, 0.1377, 0.5642], ["O", 0.874, 0.3743, 0.4743], ["O", 0.4986, 0.4433, 0.7002], ["O", 0.7369, 0.9837, 0.682], ["O", 0.4871, 0.9915, 0.9291], ["O", 0.2362, 0.2691, 0.603], ["O", 0.7386, 0.0081, 0.5914], ["O", 0.7598, 0.5521, 0.6803], ["Y", 0.359, 0.8884, 0.5555], ["Y", 0.6202, 0.6128, 0.7341], ["O", 0.0111, 0.5132, 0.619], ["O", 0.1354, 0.6137, 0.9823], ["Zr", 0.1501, 0.879, 0.8196], ["O", 0.9975, 0.2884, 0.6868], ["O", 0.5015, 0.4976, 0.8767], ["O", 0.2564, 0.5028, 0.8654], ["O", 0.0025, 0.4841, 0.769], ["Y", 0.6317, 0.1213, 0.7339], ["O", 0.9894, 0.2595, 0.5939], ["Zr", 0.3596, 0.1073, 0.6417], ["O", 0.4824, 0.2447, 0.6097], ["Zr", 0.1252, 0.1305, 0.8992], ["O", 0.0222, 0.7556, 0.8466], ["O", 0.749, 0.996, 0.8594], ["O", 0.5108, 0.0322, 0.5099], ["Zr", 0.87, 0.3396, 0.742], ["O", 0.9617, 0.2022, 0.7727], ["O", 0.7697, 0.741, 0.7697], ["Y", 0.8838, 0.8734, 0.8972], ["O", 0.2854, 0.0057, 0.7732], ["O", 0.0019, 0.2502, 0.8603], ["O", 0.4868, 0.2732, 0.9463], ["O", 0.2848, 0.2178, 0.6908], ["O", 0.7394, 0.9907, 0.7743], ["Zr", 0.8713, 0.6378, 0.6358], ["O", 0.3507, 0.8569, 0.9841], ["Y", 0.6421, 0.3984, 0.6467], ["Zr", 0.1152, 0.3672, 0.6418], ["O", 0.3727, 0.879, 0.4734], ["O", 0.528, 0.7118, 0.9557], ["O", 0.2241, 0.7389, 0.5107], ["O", 0.5241, 0.5113, 0.7892], ["O", 0.4952, 0.2614, 0.8534], ["O", 0.2151, 0.4538, 0.689], ["O", 0.2962, 0.452, 0.9567], ["O", 0.2534, 0.0131, 0.8595], ["Y", 0.1327, 0.1051, 0.7327], ["O", 0.008, 0.024, 0.5104], ["O", 0.5265, 0.514, 0.513], ["O", 0.7253, 0.2343, 0.5105], ["O", 0.7488, 0.5185, 0.9504], ["O", 0.5059, 0.515, 0.6086], ["O", 0.9997, 0.5066, 0.8704], ["Y", 0.6334, 0.6286, 0.9032], ["O", 0.4873, 0.0201, 0.689], ["O", 0.7477, 0.4851, 0.8591], ["O", 0.265, 0.5251, 0.5966], ["O", 0.4705, 0.2271, 0.7633], ["O", 0.9961, 0.9965, 0.6007], ["O", 0.4987, 0.0063, 0.8357], ["Y", 0.8602, 0.3687, 0.5567], ["Zr", 0.8617, 0.1369, 0.8301], ["Y", 0.1294, 0.3874, 0.8221], ["O", 0.2166, 0.2113, 0.5044], ["Y", 0.127, 0.6418, 0.8989], ["O", 0.0063, 0.0142, 0.8681], ["Zr", 0.6552, 0.853, 0.8143], ["Y", 0.8651, 0.8881, 0.5569], ["O", 0.7398, 0.7657, 0.6128], ["Y", 0.1155, 0.1353, 0.5601], ["Y", 0.6048, 0.1191, 0.8961]]}, "definitions": "The barrier for holes is the channel's valence edge less the insulator's, and that for electrons is the insulator's conduction edge less the channel's. By our own rule, the glass's valence edge passes over one filled level for every 20 anions, which in oxides usually puts it 0.2 to 0.7 eV under the highest, and with nitrogen can put it further. Its conduction edge passes over up to as many empty levels that are spread over fewer than ten atoms.", "run_times": ["r²SCAN and HSE06 on the channel's crystal in our DFT code (8 atoms): 26 s on 16 vCPUs (Intel Xeon).", "melt, quench and vibrations of the glass with PET-MAD, 6 runs (100 atoms): 1,414 to 1,990 s each on 4 vCPUs (AMD EPYC).", "r²SCAN relaxation of the glass in our DFT code, 6 runs (100 atoms): 198 to 527 s each on 16 vCPUs (AMD EPYC, Intel Xeon).", "levels of the glass in our DFT code, once with HSE06 and twice with dielectric-dependent PBE0, 6 runs (100 atoms): 188 to 588 s each on 16 vCPUs (AMD EPYC, Intel Xeon).", "melt and quench of the insulator on the channel with PET-MAD, 10 runs (212 atoms): 784 to 1,228 s each on 16 vCPUs (AMD EPYC, Intel Xeon).", "r²SCAN relaxation of the stack in our DFT code, 10 runs (212 atoms): 115 to 446 s each on 16 vCPUs (AMD EPYC, Intel Xeon)."]}